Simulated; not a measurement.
{"formula": "La6AsP3Se2", "space_group": "C2/m", "property": "plasma frequency and Fermi velocity", "method": {"name": "r²SCAN+rVV10", "program": "The DFT code and BoltzTraP2 26.3.1", "known_error": "In our tests on 28 metals, its plasma frequencies missed the measured ones by 13% in the median and were mostly too high, most of all in the magnets Fe and FeSn, at 1.7 and 2.6 times the measured."}, "notes": ["BoltzTraP2 interpolated the bands from 1171 irreducible k-points. The sums over the Fermi surface are at 300 K, without spin–orbit coupling. The plasma frequency is Drude's, unscreened. All electrons are taken to have one mean free path λ, which isn't calculated. Correlations that make electrons heavier are left out."], "values": {"plasma_frequency_eV": 3.58, "rms_fermi_velocity_1e5_m_per_s": 6.66, "resistivity_times_mean_free_path_1e-16_ohm_m2": 26.2, "lowest_plasma_frequency_eV": 3.48, "highest_plasma_frequency_eV": 3.67, "resistivity_times_mean_free_path_along_best_axis_1e-16_ohm_m2": 25.1, "resistivity_times_mean_free_path_along_worst_axis_1e-16_ohm_m2": 27.2}, "structure": {"cell": {"a": 18.754, "b": 4.286, "c": 8.622, "beta": 103.65}, "sites": [["La", "4i", 0.1626, 0, 0.5922], ["La", "4i", 0.1676, 0, 0.0742], ["La", "4i", 0.4974, 0, 0.2517], ["As", "2a", 0, 0, 0], ["P", "2c", 0, 0, 0.5], ["P", "4i", 0.3325, 0, 0.1674], ["Se", "4i", 0.3322, 0, 0.6644]], "relaxed_in": "r²SCAN+rVV10", "starting_structure": "a calculated one from the Alexandria database"}, "ground_state": {"method": "r²SCAN+rVV10", "program": "dft", "energy_above_hull_meV_per_atom": 0, "magnetic_order": "none"}, "notes_on_the_results": {"notes": ["The plasma frequency is 3.67 eV along b, 3.58 at 13° from [101] and 3.48 at 26° from c, with a root mean square of 3.58. On their own k-mesh, these sums have 0.31 states per eV and atom at the Fermi level.", "The resistivity times λ is 25.1 × 10⁻¹⁶ Ω m² along b, 26.6 at 29° from the normal to the ab plane and 27.2 at 7° from [10−1], with a harmonic mean of 26.2."]}, "run_times": {"this_property": ["r²SCAN+rVV10 single point with band energies, 7 runs (12 atoms, 135 k-points): from 14 s (bands at 69 k-points) to 76 s (bands at 1,171 k-points) on 16 vCPUs (AMD EPYC), summing to 4.0 min.", "BoltzTraP2, band interpolation and Boltzmann transport, 4 runs (12 atoms, 4 bands): from 3 s (69 irreducible k-points) to 7 s (1,171 irreducible k-points) on 4 vCPUs (AMD EPYC), summing to 17 s.", "Together these used 64 vCPU-minutes."]}}